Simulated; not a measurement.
{"formula": "Ba4N2IBr", "space_group": "R-3m", "property": "band gap", "method": {"name": "HSE06, without phonons or spin–orbit coupling, but for the values that name the coupling", "program": "dft", "known_error": "In our tests on 150 semiconductors to which it gave 1 to 4 eV, HSE06 missed the measured gap by 0.3 eV on average, and was up to about 1 eV too narrow in ionic ones."}, "notes": ["The change that spin–orbit coupling makes to the gap is from HSE06 made self-consistent with it.", "Coordinates of k are in the reciprocal axes of the conventional cell."], "structure": {"cell": {"a": 4.144, "c": 48.453}, "sites": [["Ba", "6c", 0, 0, 0.1159], ["Ba", "6c", 0, 0, 0.3893], ["N", "6c", 0, 0, 0.2473], ["I", "3a", 0, 0, 0], ["Br", "3b", 0, 0, 0.5]], "relaxed_in": "r²SCAN+rVV10", "starting_structure": "a calculated one, made by putting other elements into a structure from the Materials Project or the Crystallography Open Database and relaxing it with the learned potential PET-OMat"}, "values": {"band_gap_eV": 1.92, "gap_type": "direct", "valence_top_at": "zone-boundary point k = (0, 0.5, 1)", "conduction_bottom_at": "zone-boundary point k = (0, 0.5, 1)", "least_direct_gap_eV": 1.92, "band_gap_with_spin_orbit_eV": 1.91, "least_direct_gap_with_spin_orbit_eV": 1.91}, "ground_state": {"method": "r²SCAN+rVV10", "program": "dft", "energy_above_hull_meV_per_atom": 1, "band_gap_eV": 1.24, "band_gap_with_spin_orbit_eV": 1.23, "magnetic_order": "none"}, "run_times": {"this_property": ["HSE06 single point with band energies (8 atoms, 100 k-points, bands at 1 k-point): 21 s on 16 vCPUs (AMD EPYC).", "HSE06 single point (8 atoms, 16 k-points): 7 s on 16 vCPUs (AMD EPYC).", "HSE06+SOC single point (8 atoms, 16 k-points): 31 s on 16 vCPUs (AMD EPYC).", "Together these used 16 vCPU-minutes."]}}